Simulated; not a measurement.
{"material": "Rh in Ru", "family": "solutes and basal stacking faults in ruthenium and titanium", "design": {"metal": "Ru", "solute": "Rh"}, "subject": "A solute's effect on the basal stacking fault I₂ of an hcp metal", "method": "The DFT code: r²SCAN with PAW at 420 eV and Gaussian smearing of 0.2 eV, extrapolated to none. Periodic stacks of six basal layers of four atoms, with and without the intrinsic fault I₂, have their atoms relaxed in a fixed cell, on a mesh of 17×17×6 k-points in Ru and 15×15×6 in Ti. A solute's volume comes from the stress in a crystal of 96 atoms, which the learned potential PET-OMat (for Ru) or PET-MAD (for Ti) relaxes first. V, Cr, Mn, Fe and Co are given a starting spin. If that potential finds that a rattle lowers any stack with the solute, all four start from its rattled minima, on a coarser mesh.", "check_against_measurements": {"summary": "No measured slope was found for any hcp metal, so the checks are on others. Five solutes' slopes in Cu and Ag were off by 60% of their size, and the ratio between two pure fcc metals' faults by about 30%. A sixth slope, of Mg in Al (Kritzinger 1967), whose measured change is within its own error, was missed by 36 mJ/m² for each at.%. The one hcp metal with a measured fault, Co, came out with the wrong sign (−75 mJ/m², against 27, Korner 1983), and so isn't offered.", "properties": {"slope of the stacking-fault energy": {"bar": "unchecked", "least_change_taken_as_resolved": "20 mJ/m² per at.%"}}}, "limits": "All is at 0 K. The solute takes the place of a metal atom and lies at random, so it doesn't gather at the fault, and whether it would dissolve or precipitate isn't tested. Each solute has six images of itself two bond lengths away in its layer, with their spins parallel, and the slope is that between 0 and 4.2 at.%. A solute with spin starts from one state in each cell, and no lower one is sought.", "values": [{"property": "volume that one dissolved atom adds", "value": 0.18, "unit": "Å³"}, {"property": "stacking-fault energy of the pure metal", "value": 702.062, "unit": "mJ/m²"}, {"property": "slope of the stacking-fault energy", "value": -7.735, "unit": "mJ/m² per at.%"}], "report": "Ru is hcp here, with a = 2.704 Å, c = 4.262 Å and a bulk modulus of 339 GPa.\nIn the grain, Rh (in place of one Ru, 12 neighbours at 2.65–2.71 Å and the next at 3.78) changes the volume by +0.18 Å³, or +1% of one Ru atom's. The learned potential PET-OMat relaxed that cell, and r²SCAN's forces on it were too small to ask for a further step.\nAt 0 K, the intrinsic stacking fault of pure Ru costs 702.1 mJ/m². With Rh as a quarter of the first, second or third layer from the fault, it costs 605.2, 696.4 or 707.9. Their mean, 669.8, stands for a random solution of 4.2 at.%, at that solution's own volume, so each at.% changes the fault's energy by -7.73 mJ/m².", "cells": [{"cell": "clean grain", "k_mesh": [5, 5, 5], "energy_eV": -565507.420461315, "stress_GPa": [[-0.1759, 0.0, -0.0], [0.0, -0.1759, -0.0], [-0.0, -0.0, -0.1115]], "total_site_moment_bohr_magnetons": 0.0, "start_made_by": "the ideal lattice", "start_angstrom": {"symbols": ["Ru", "Ru", "Ru", "Ru", "Ru", "Ru", "Ru", "Ru", "Ru", "Ru", "Ru", "Ru", "Ru", "Ru", "Ru", "Ru", "Ru", "Ru", "Ru", "Ru", "Ru", "Ru", "Ru", "Ru", "Ru", "Ru", "Ru", "Ru", "Ru", "Ru", "Ru", "Ru", "Ru", "Ru", "Ru", "Ru", "Ru", "Ru", "Ru", "Ru", "Ru", "Ru", "Ru", "Ru", "Ru", "Ru", "Ru", "Ru", "Ru", "Ru", "Ru", "Ru", "Ru", "Ru", "Ru", "Ru", "Ru", "Ru", "Ru", "Ru", "Ru", "Ru", "Ru", "Ru", "Ru", "Ru", "Ru", "Ru", "Ru", "Ru", "Ru", "Ru", "Ru", "Ru", "Ru", "Ru", "Ru", "Ru", "Ru", "Ru", "Ru", "Ru", "Ru", "Ru", "Ru", "Ru", "Ru", "Ru", "Ru", "Ru", "Ru", "Ru", "Ru", "Ru", "Ru", "Ru"], "cell": [[10.8148, 0.0, 0.0], [-5.4074, 9.365892, 0.0], [0.0, 0.0, 12.7848]], "positions": [[0.0, 0.0, 0.0], [0.0, 1.560982, 2.1308], [0.0, 0.0, 4.2616], [0.0, 1.560982, 6.3924], [0.0, 0.0, 8.5232], [0.0, 1.560982, 10.654], [-1.35185, 2.341473, 0.0], [-1.35185, 3.902455, 2.1308], [-1.35185, 2.341473, 4.2616], [-1.35185, 3.902455, 6.3924], [-1.35185, 2.341473, 8.5232], [-1.35185, 3.902455, 10.654], [-2.7037, 4.682946, 0.0], [-2.7037, 6.243928, 2.1308], [-2.7037, 4.682946, 4.2616], [-2.7037, 6.243928, 6.3924], [-2.7037, 4.682946, 8.5232], [-2.7037, 6.243928, 10.654], [-4.05555, 7.024419, 0.0], [-4.05555, 8.585401, 2.1308], [-4.05555, 7.024419, 4.2616], [-4.05555, 8.585401, 6.3924], [-4.05555, 7.024419, 8.5232], [-4.05555, 8.585401, 10.654], [2.7037, 0.0, 0.0], [2.7037, 1.560982, 2.1308], [2.7037, 0.0, 4.2616], [2.7037, 1.560982, 6.3924], [2.7037, 0.0, 8.5232], [2.7037, 1.560982, 10.654], [1.35185, 2.341473, 0.0], [1.35185, 3.902455, 2.1308], [1.35185, 2.341473, 4.2616], [1.35185, 3.902455, 6.3924], [1.35185, 2.341473, 8.5232], [1.35185, 3.902455, 10.654], [0.0, 4.682946, 0.0], [0.0, 6.243928, 2.1308], [0.0, 4.682946, 4.2616], [0.0, 6.243928, 6.3924], [0.0, 4.682946, 8.5232], [0.0, 6.243928, 10.654], [-1.35185, 7.024419, 0.0], [-1.35185, 8.585401, 2.1308], [-1.35185, 7.024419, 4.2616], [-1.35185, 8.585401, 6.3924], [-1.35185, 7.024419, 8.5232], [-1.35185, 8.585401, 10.654], [5.4074, 0.0, 0.0], [5.4074, 1.560982, 2.1308], [5.4074, 0.0, 4.2616], [5.4074, 1.560982, 6.3924], [5.4074, 0.0, 8.5232], [5.4074, 1.560982, 10.654], [4.05555, 2.341473, 0.0], [4.05555, 3.902455, 2.1308], [4.05555, 2.341473, 4.2616], [4.05555, 3.902455, 6.3924], [4.05555, 2.341473, 8.5232], [4.05555, 3.902455, 10.654], [2.7037, 4.682946, 0.0], [2.7037, 6.243928, 2.1308], [2.7037, 4.682946, 4.2616], [2.7037, 6.243928, 6.3924], [2.7037, 4.682946, 8.5232], [2.7037, 6.243928, 10.654], [1.35185, 7.024419, 0.0], [1.35185, 8.585401, 2.1308], [1.35185, 7.024419, 4.2616], [1.35185, 8.585401, 6.3924], [1.35185, 7.024419, 8.5232], [1.35185, 8.585401, 10.654], [8.1111, 0.0, 0.0], [8.1111, 1.560982, 2.1308], [8.1111, 0.0, 4.2616], [8.1111, 1.560982, 6.3924], [8.1111, 0.0, 8.5232], [8.1111, 1.560982, 10.654], [6.75925, 2.341473, 0.0], [6.75925, 3.902455, 2.1308], [6.75925, 2.341473, 4.2616], [6.75925, 3.902455, 6.3924], [6.75925, 2.341473, 8.5232], [6.75925, 3.902455, 10.654], [5.4074, 4.682946, 0.0], [5.4074, 6.243928, 2.1308], [5.4074, 4.682946, 4.2616], [5.4074, 6.243928, 6.3924], [5.4074, 4.682946, 8.5232], [5.4074, 6.243928, 10.654], [4.05555, 7.024419, 0.0], [4.05555, 8.585401, 2.1308], [4.05555, 7.024419, 4.2616], [4.05555, 8.585401, 6.3924], [4.05555, 7.024419, 8.5232], [4.05555, 8.585401, 10.654]]}, "relaxed_by_dft_angstrom": {"symbols": ["Ru", "Ru", "Ru", "Ru", "Ru", "Ru", "Ru", "Ru", "Ru", "Ru", "Ru", "Ru", "Ru", "Ru", "Ru", "Ru", "Ru", "Ru", "Ru", "Ru", "Ru", "Ru", "Ru", "Ru", "Ru", "Ru", "Ru", "Ru", "Ru", "Ru", "Ru", "Ru", "Ru", "Ru", "Ru", "Ru", "Ru", "Ru", "Ru", "Ru", "Ru", "Ru", "Ru", "Ru", "Ru", "Ru", "Ru", "Ru", "Ru", "Ru", "Ru", "Ru", "Ru", "Ru", "Ru", "Ru", "Ru", "Ru", "Ru", "Ru", "Ru", "Ru", "Ru", "Ru", "Ru", "Ru", "Ru", "Ru", "Ru", "Ru", "Ru", "Ru", "Ru", "Ru", "Ru", "Ru", "Ru", "Ru", "Ru", "Ru", "Ru", "Ru", "Ru", "Ru", "Ru", "Ru", "Ru", "Ru", "Ru", "Ru", "Ru", "Ru", "Ru", "Ru", "Ru", "Ru"], "cell": [[10.8148, 0.0, 0.0], [-5.4074, 9.365892, 0.0], [0.0, 0.0, 12.7848]], "positions": [[-0.0, -0.0, -0.0], [0.0, 1.560982, 2.1308], [-0.0, -0.0, 4.2616], [0.0, 1.560982, 6.3924], [-0.0, -0.0, 8.5232], [0.0, 1.560982, 10.654], [-1.35185, 2.341473, -0.0], [-1.35185, 3.902455, 2.1308], [-1.35185, 2.341473, 4.2616], [-1.35185, 3.902455, 6.3924], [-1.35185, 2.341473, 8.5232], [-1.35185, 3.902455, 10.654], [-2.7037, 4.682946, -0.0], [-2.7037, 6.243928, 2.1308], [-2.7037, 4.682946, 4.2616], [-2.7037, 6.243928, 6.3924], [-2.7037, 4.682946, 8.5232], [-2.7037, 6.243928, 10.654], [-4.05555, 7.024419, -0.0], [-4.05555, 8.585401, 2.1308], [-4.05555, 7.024419, 4.2616], [-4.05555, 8.585401, 6.3924], [-4.05555, 7.024419, 8.5232], [-4.05555, 8.585401, 10.654], [2.7037, -0.0, -0.0], [2.7037, 1.560982, 2.1308], [2.7037, -0.0, 4.2616], [2.7037, 1.560982, 6.3924], [2.7037, -0.0, 8.5232], [2.7037, 1.560982, 10.654], [1.35185, 2.341473, -0.0], [1.35185, 3.902455, 2.1308], [1.35185, 2.341473, 4.2616], [1.35185, 3.902455, 6.3924], [1.35185, 2.341473, 8.5232], [1.35185, 3.902455, 10.654], [-0.0, 4.682946, -0.0], [0.0, 6.243928, 2.1308], [-0.0, 4.682946, 4.2616], [0.0, 6.243928, 6.3924], [-0.0, 4.682946, 8.5232], [0.0, 6.243928, 10.654], [-1.35185, 7.024419, -0.0], [-1.35185, 8.585401, 2.1308], [-1.35185, 7.024419, 4.2616], [-1.35185, 8.585401, 6.3924], [-1.35185, 7.024419, 8.5232], [-1.35185, 8.585401, 10.654], [5.4074, -0.0, -0.0], [5.4074, 1.560982, 2.1308], [5.4074, -0.0, 4.2616], [5.4074, 1.560982, 6.3924], [5.4074, -0.0, 8.5232], [5.4074, 1.560982, 10.654], [4.05555, 2.341473, -0.0], [4.05555, 3.902455, 2.1308], [4.05555, 2.341473, 4.2616], [4.05555, 3.902455, 6.3924], [4.05555, 2.341473, 8.5232], [4.05555, 3.902455, 10.654], [2.7037, 4.682946, -0.0], [2.7037, 6.243928, 2.1308], [2.7037, 4.682946, 4.2616], [2.7037, 6.243928, 6.3924], [2.7037, 4.682946, 8.5232], [2.7037, 6.243928, 10.654], [1.35185, 7.024419, -0.0], [1.35185, 8.585401, 2.1308], [1.35185, 7.024419, 4.2616], [1.35185, 8.585401, 6.3924], [1.35185, 7.024419, 8.5232], [1.35185, 8.585401, 10.654], [8.1111, -0.0, -0.0], [8.1111, 1.560982, 2.1308], [8.1111, -0.0, 4.2616], [8.1111, 1.560982, 6.3924], [8.1111, -0.0, 8.5232], [8.1111, 1.560982, 10.654], [6.75925, 2.341473, -0.0], [6.75925, 3.902455, 2.1308], [6.75925, 2.341473, 4.2616], [6.75925, 3.902455, 6.3924], [6.75925, 2.341473, 8.5232], [6.75925, 3.902455, 10.654], [5.4074, 4.682946, -0.0], [5.4074, 6.243928, 2.1308], [5.4074, 4.682946, 4.2616], [5.4074, 6.243928, 6.3924], [5.4074, 4.682946, 8.5232], [5.4074, 6.243928, 10.654], [4.05555, 7.024419, -0.0], [4.05555, 8.585401, 2.1308], [4.05555, 7.024419, 4.2616], [4.05555, 8.585401, 6.3924], [4.05555, 7.024419, 8.5232], [4.05555, 8.585401, 10.654]]}}, {"cell": "grain with one Rh", "site": "in place of one Ru, 12 neighbours at 2.65–2.71 Å and the next at 3.78", "energy_from_the_grain_eV": 0.0, "k_mesh": [5, 5, 5], "energy_eV": -566031.9691635187, "stress_GPa": [[-0.2039, -0.0, -0.0], [-0.0, -0.2039, -0.0], [-0.0, -0.0, -0.1968]], "total_site_moment_bohr_magnetons": 0.0, "start_made_by": "relaxation in the learned potential PET-OMat", "start_angstrom": {"symbols": ["Rh", "Ru", "Ru", "Ru", "Ru", "Ru", "Ru", "Ru", "Ru", "Ru", "Ru", "Ru", "Ru", "Ru", "Ru", "Ru", "Ru", "Ru", "Ru", "Ru", "Ru", "Ru", "Ru", "Ru", "Ru", "Ru", "Ru", "Ru", "Ru", "Ru", "Ru", "Ru", "Ru", "Ru", "Ru", "Ru", "Ru", "Ru", "Ru", "Ru", "Ru", "Ru", "Ru", "Ru", "Ru", "Ru", "Ru", "Ru", "Ru", "Ru", "Ru", "Ru", "Ru", "Ru", "Ru", "Ru", "Ru", "Ru", "Ru", "Ru", "Ru", "Ru", "Ru", "Ru", "Ru", "Ru", "Ru", "Ru", "Ru", "Ru", "Ru", "Ru", "Ru", "Ru", "Ru", "Ru", "Ru", "Ru", "Ru", "Ru", "Ru", "Ru", "Ru", "Ru", "Ru", "Ru", "Ru", "Ru", "Ru", "Ru", "Ru", "Ru", "Ru", "Ru", "Ru", "Ru"], "cell": [[10.8148, 0.0, 0.0], [-5.4074, 9.365892, 0.0], [0.0, 0.0, 12.7848]], "positions": [[0.000944, 0.003896, 0.004883], [0.000944, 1.569109, 2.147242], [0.000944, 0.003896, 4.268755], [0.000944, 1.565604, 6.397283], [0.000944, 0.003896, 8.525811], [0.000944, 1.569109, 10.647324], [-1.352062, 2.352875, 0.004883], [-1.351447, 3.907606, 2.136713], [-1.350564, 2.346101, 4.265401], [-1.350706, 3.906268, 6.397283], [-1.350564, 2.346101, 8.529166], [-1.351447, 3.907606, 10.657853], [-2.701968, 4.687297, 0.004883], [-2.70194, 6.246728, 2.136713], [-2.702849, 4.686788, 4.267307], [-2.702728, 6.248039, 6.397283], [-2.702849, 4.686788, 8.527259], [-2.70194, 6.246728, 10.657853], [-4.048685, 7.023561, 0.004883], [-4.050942, 8.587182, 2.147242], [-4.053801, 7.028246, 4.265401], [-4.053978, 8.588935, 6.397283], [-4.053801, 7.028246, 8.529166], [-4.050942, 8.587182, 10.647324], [2.711722, 0.001146, 0.004883], [2.704137, 1.564586, 2.133976], [2.705107, 0.003234, 4.265401], [2.704435, 1.564758, 6.397283], [2.705107, 0.003234, 8.529166], [2.704137, 1.564586, 10.66059], [1.353951, 2.352875, 0.004883], [1.353335, 3.907606, 2.136713], [1.352452, 2.346101, 4.265401], [1.352595, 3.906268, 6.397283], [1.352452, 2.346101, 8.529166], [1.353335, 3.907606, 10.657853], [0.000944, 4.686739, 0.004883], [0.000944, 6.247824, 2.135574], [0.000944, 4.687542, 4.265998], [0.000944, 6.247824, 6.397283], [0.000944, 4.687542, 8.528568], [0.000944, 6.247824, 10.658993], [-1.350996, 7.028367, 0.004883], [-1.349549, 8.589139, 2.136713], [-1.3503, 7.027966, 4.265998], [-1.351078, 8.589166, 6.397283], [-1.3503, 7.027966, 8.528568], [-1.349549, 8.589139, 10.657853], [5.408344, 0.002987, 0.004883], [5.408344, 1.565143, 2.136849], [5.408344, 0.004004, 4.267307], [5.408344, 1.565114, 6.397283], [5.408344, 0.004004, 8.527259], [5.408344, 1.565143, 10.657717], [4.0571, 2.345719, 0.004883], [4.056723, 3.906219, 2.136849], [4.055841, 2.344992, 4.266442], [4.056698, 3.906233, 6.397283], [4.055841, 2.344992, 8.528124], [4.056723, 3.906219, 10.657717], [2.703857, 4.687297, 0.004883], [2.703828, 6.246728, 2.136713], [2.704738, 4.686788, 4.267307], [2.704616, 6.248039, 6.397283], [2.704738, 4.686788, 8.527259], [2.703828, 6.246728, 10.657853], [1.352884, 7.028367, 0.004883], [1.351437, 8.589139, 2.136713], [1.352189, 7.027966, 4.265998], [1.352966, 8.589166, 6.397283], [1.352189, 7.027966, 8.528568], [1.351437, 8.589139, 10.657853], [8.104966, 0.001146, 0.004883], [8.112551, 1.564586, 2.133976], [8.111581, 0.003234, 4.265401], [8.112253, 1.564758, 6.397283], [8.111581, 0.003234, 8.529166], [8.112551, 1.564586, 10.66059], [6.759589, 2.345719, 0.004883], [6.759965, 3.906219, 2.136849], [6.760848, 2.344992, 4.266442], [6.75999, 3.906233, 6.397283], [6.760848, 2.344992, 8.528124], [6.759965, 3.906219, 10.657717], [5.408344, 4.686143, 0.004883], [5.408344, 6.24841, 2.133976], [5.408344, 4.687597, 4.266442], [5.408344, 6.248066, 6.397283], [5.408344, 4.687597, 8.528124], [5.408344, 6.24841, 10.66059], [4.050573, 7.023561, 0.004883], [4.052831, 8.587182, 2.147242], [4.055689, 7.028246, 4.265401], [4.055866, 8.588935, 6.397283], [4.055689, 7.028246, 8.529166], [4.052831, 8.587182, 10.647324]]}, "relaxed_by_dft_angstrom": {"symbols": ["Rh", "Ru", "Ru", "Ru", "Ru", "Ru", "Ru", "Ru", "Ru", "Ru", "Ru", "Ru", "Ru", "Ru", "Ru", "Ru", "Ru", "Ru", "Ru", "Ru", "Ru", "Ru", "Ru", "Ru", "Ru", "Ru", "Ru", "Ru", "Ru", "Ru", "Ru", "Ru", "Ru", "Ru", "Ru", "Ru", "Ru", "Ru", "Ru", "Ru", "Ru", "Ru", "Ru", "Ru", "Ru", "Ru", "Ru", "Ru", "Ru", "Ru", "Ru", "Ru", "Ru", "Ru", "Ru", "Ru", "Ru", "Ru", "Ru", "Ru", "Ru", "Ru", "Ru", "Ru", "Ru", "Ru", "Ru", "Ru", "Ru", "Ru", "Ru", "Ru", "Ru", "Ru", "Ru", "Ru", "Ru", "Ru", "Ru", "Ru", "Ru", "Ru", "Ru", "Ru", "Ru", "Ru", "Ru", "Ru", "Ru", "Ru", "Ru", "Ru", "Ru", "Ru", "Ru", "Ru"], "cell": [[10.8148, 0.0, 0.0], [-5.4074, 9.365892, 0.0], [0.0, 0.0, 12.7848]], "positions": [[0.000944, 0.003896, 0.004883], [0.000944, 1.569109, 2.147242], [0.000944, 0.003896, 4.268755], [0.000944, 1.565604, 6.397283], [0.000944, 0.003896, 8.525811], [0.000944, 1.569109, 10.647324], [-1.352063, 2.352875, 0.004883], [-1.351447, 3.907606, 2.136713], [-1.350564, 2.346101, 4.265401], [-1.350706, 3.906268, 6.397283], [-1.350564, 2.346101, 8.529166], [-1.351447, 3.907606, 10.657853], [-2.701968, 4.687297, 0.004883], [-2.70194, 6.246728, 2.136713], [-2.702849, 4.686788, 4.267307], [-2.702728, 6.248039, 6.397283], [-2.702849, 4.686788, 8.527259], [-2.70194, 6.246728, 10.657853], [-4.048685, 7.023561, 0.004883], [-4.050942, 8.587182, 2.147242], [-4.053801, 7.028246, 4.265401], [-4.053978, 8.588935, 6.397283], [-4.053801, 7.028246, 8.529166], [-4.050942, 8.587182, 10.647324], [2.711722, 0.001146, 0.004883], [2.704137, 1.564586, 2.133976], [2.705107, 0.003234, 4.265401], [2.704435, 1.564758, 6.397283], [2.705107, 0.003234, 8.529166], [2.704137, 1.564586, 10.66059], [1.353951, 2.352875, 0.004883], [1.353335, 3.907606, 2.136713], [1.352452, 2.346101, 4.265401], [1.352594, 3.906268, 6.397283], [1.352452, 2.346101, 8.529166], [1.353335, 3.907606, 10.657853], [0.000944, 4.686739, 0.004883], [0.000944, 6.247824, 2.135574], [0.000944, 4.687542, 4.265998], [0.000944, 6.247824, 6.397283], [0.000944, 4.687542, 8.528568], [0.000944, 6.247824, 10.658993], [-1.350996, 7.028367, 0.004883], [-1.349549, 8.589139, 2.136713], [-1.3503, 7.027966, 4.265998], [-1.351078, 8.589166, 6.397283], [-1.3503, 7.027966, 8.528568], [-1.349549, 8.589139, 10.657853], [5.408344, 0.002987, 0.004883], [5.408344, 1.565143, 2.136849], [5.408344, 0.004004, 4.267307], [5.408344, 1.565114, 6.397283], [5.408344, 0.004004, 8.527259], [5.408344, 1.565143, 10.657717], [4.0571, 2.345719, 0.004883], [4.056723, 3.906219, 2.136849], [4.055841, 2.344992, 4.266442], [4.056698, 3.906233, 6.397283], [4.055841, 2.344992, 8.528124], [4.056723, 3.906219, 10.657717], [2.703857, 4.687297, 0.004883], [2.703828, 6.246728, 2.136713], [2.704738, 4.686788, 4.267307], [2.704616, 6.248039, 6.397283], [2.704738, 4.686788, 8.527259], [2.703828, 6.246728, 10.657853], [1.352884, 7.028367, 0.004883], [1.351437, 8.589139, 2.136713], [1.352189, 7.027966, 4.265998], [1.352966, 8.589166, 6.397283], [1.352189, 7.027966, 8.528568], [1.351437, 8.589139, 10.657853], [8.104966, 0.001146, 0.004883], [8.112551, 1.564586, 2.133976], [8.111581, 0.003234, 4.265401], [8.112253, 1.564758, 6.397283], [8.111581, 0.003234, 8.529166], [8.112551, 1.564586, 10.66059], [6.759589, 2.345719, 0.004883], [6.759965, 3.906219, 2.136849], [6.760848, 2.344992, 4.266442], [6.75999, 3.906233, 6.397283], [6.760848, 2.344992, 8.528124], [6.759965, 3.906219, 10.657717], [5.408344, 4.686143, 0.004883], [5.408344, 6.24841, 2.133976], [5.408344, 4.687597, 4.266442], [5.408344, 6.248066, 6.397283], [5.408344, 4.687597, 8.528124], [5.408344, 6.24841, 10.66059], [4.050573, 7.023561, 0.004883], [4.05283, 8.587182, 2.147242], [4.055689, 7.028246, 4.265401], [4.055866, 8.588935, 6.397283], [4.055689, 7.028246, 8.529166], [4.05283, 8.587182, 10.647324]]}}, {"cell": "close-packed stack, pure, with no fault", "k_mesh": [17, 17, 6], "energy_eV": -141376.86864928063, "stress_GPa": [[-0.0061, -0.0, -0.0], [-0.0, -0.0061, 0.0], [-0.0, 0.0, -0.0593]], "total_site_moment_bohr_magnetons": 0.0, "start_made_by": "the ideal lattice", "start_angstrom": {"symbols": ["Ru", "Ru", "Ru", "Ru", "Ru", "Ru", "Ru", "Ru", "Ru", "Ru", "Ru", "Ru", "Ru", "Ru", "Ru", "Ru", "Ru", "Ru", "Ru", "Ru", "Ru", "Ru", "Ru", "Ru"], "cell": [[5.408, 0.0, 0.0], [2.704, 4.683465, 0.0], [0.0, 0.0, 12.786]], "positions": [[0.0, 0.0, 0.0], [6.76, 3.902888, 2.131], [1.352, 2.341733, 0.0], [5.408, 1.561155, 2.131], [2.704, 0.0, 0.0], [4.056, 3.902888, 2.131], [4.056, 2.341733, 0.0], [2.704, 1.561155, 2.131], [0.0, 0.0, 4.262], [6.76, 3.902888, 6.393], [1.352, 2.341733, 4.262], [5.408, 1.561155, 6.393], [2.704, 0.0, 4.262], [4.056, 3.902888, 6.393], [4.056, 2.341733, 4.262], [2.704, 1.561155, 6.393], [0.0, 0.0, 8.524], [6.76, 3.902888, 10.655], [1.352, 2.341733, 8.524], [5.408, 1.561155, 10.655], [2.704, 0.0, 8.524], [4.056, 3.902888, 10.655], [4.056, 2.341733, 8.524], [2.704, 1.561155, 10.655]]}, "relaxed_by_dft_angstrom": {"symbols": ["Ru", "Ru", "Ru", "Ru", "Ru", "Ru", "Ru", "Ru", "Ru", "Ru", "Ru", "Ru", "Ru", "Ru", "Ru", "Ru", "Ru", "Ru", "Ru", "Ru", "Ru", "Ru", "Ru", "Ru"], "cell": [[5.408, 0.0, 0.0], [2.704, 4.683465, 0.0], [0.0, 0.0, 12.786]], "positions": [[-0.0, 0.0, -0.0], [6.76, 3.902888, 2.131], [1.352, 2.341733, -0.0], [5.408, 1.561155, 2.131], [2.704, 0.0, -0.0], [4.056, 3.902888, 2.131], [4.056, 2.341733, -0.0], [2.704, 1.561155, 2.131], [-0.0, 0.0, 4.262], [6.76, 3.902888, 6.393], [1.352, 2.341733, 4.262], [5.408, 1.561155, 6.393], [2.704, 0.0, 4.262], [4.056, 3.902888, 6.393], [4.056, 2.341733, 4.262], [2.704, 1.561155, 6.393], [-0.0, 0.0, 8.524], [6.76, 3.902888, 10.655], [1.352, 2.341733, 8.524], [5.408, 1.561155, 10.655], [2.704, 0.0, 8.524], [4.056, 3.902888, 10.655], [4.056, 2.341733, 8.524], [2.704, 1.561155, 10.655]]}}, {"cell": "close-packed stack, pure, with a fault", "k_mesh": [17, 17, 6], "energy_eV": -141375.7587891387, "stress_GPa": [[0.8181, -0.0008, 0.0001], [-0.0008, 0.8171, -0.0001], [0.0001, -0.0001, -4.6224]], "total_site_moment_bohr_magnetons": 0.0, "start_made_by": "the ideal lattice", "start_angstrom": {"symbols": ["Ru", "Ru", "Ru", "Ru", "Ru", "Ru", "Ru", "Ru", "Ru", "Ru", "Ru", "Ru", "Ru", "Ru", "Ru", "Ru", "Ru", "Ru", "Ru", "Ru", "Ru", "Ru", "Ru", "Ru"], "cell": [[5.408, 0.0, 0.0], [2.704, 4.683465, 0.0], [-1.352, 0.780578, 12.786]], "positions": [[0.0, 0.0, 0.0], [6.76, 3.902888, 2.131], [1.352, 2.341733, 0.0], [5.408, 1.561155, 2.131], [2.704, 0.0, 0.0], [4.056, 3.902888, 2.131], [4.056, 2.341733, 0.0], [2.704, 1.561155, 2.131], [2.704, 4.683465, 4.262], [1.352, 3.902888, 6.393], [1.352, 2.341733, 4.262], [0.0, 1.561155, 6.393], [5.408, 4.683465, 4.262], [4.056, 3.902888, 6.393], [4.056, 2.341733, 4.262], [2.704, 1.561155, 6.393], [2.704, 4.683465, 8.524], [1.352, 3.902888, 10.655], [1.352, 2.341733, 8.524], [0.0, 1.561155, 10.655], [5.408, 4.683465, 8.524], [4.056, 3.902888, 10.655], [4.056, 2.341733, 8.524], [2.704, 1.561155, 10.655]]}, "relaxed_by_dft_angstrom": {"symbols": ["Ru", "Ru", "Ru", "Ru", "Ru", "Ru", "Ru", "Ru", "Ru", "Ru", "Ru", "Ru", "Ru", "Ru", "Ru", "Ru", "Ru", "Ru", "Ru", "Ru", "Ru", "Ru", "Ru", "Ru"], "cell": [[5.408, 0.0, 0.0], [2.704, 4.683465, 0.0], [-1.352, 0.780578, 12.786]], "positions": [[3.4e-05, -2e-05, 0.042559], [6.760016, 3.902878, 2.158645], [1.352034, 2.341713, 0.042559], [5.408016, 1.561146, 2.158645], [2.704034, -2e-05, 0.042559], [4.056016, 3.902878, 2.158645], [4.056034, 2.341713, 0.042559], [2.704016, 1.561146, 2.158645], [2.704011, 4.683459, 4.260442], [1.351989, 3.902894, 6.394558], [1.352011, 2.341726, 4.260442], [-1.1e-05, 1.561162, 6.394558], [5.408011, 4.683459, 4.260442], [4.055989, 3.902894, 6.394558], [4.056011, 2.341726, 4.260442], [2.703989, 1.561162, 6.394558], [2.703984, 4.683475, 8.496355], [1.351966, 3.902908, 10.612441], [1.351984, 2.341742, 8.496355], [-3.4e-05, 1.561175, 10.612441], [5.407984, 4.683475, 8.496355], [4.055966, 3.902908, 10.612441], [4.055984, 2.341742, 8.496355], [2.703966, 1.561175, 10.612441]]}}, {"cell": "close-packed stack, one Rh, with no fault", "k_mesh": [17, 17, 6], "energy_eV": -141901.4191684443, "stress_GPa": [[-0.104, -0.0, -0.0], [-0.0, -0.104, 0.0], [-0.0, 0.0, -0.3935]], "total_site_moment_bohr_magnetons": 0.0, "start_made_by": "the ideal lattice", "start_angstrom": {"symbols": ["Rh", "Ru", "Ru", "Ru", "Ru", "Ru", "Ru", "Ru", "Ru", "Ru", "Ru", "Ru", "Ru", "Ru", "Ru", "Ru", "Ru", "Ru", "Ru", "Ru", "Ru", "Ru", "Ru", "Ru"], "cell": [[5.408, 0.0, 0.0], [2.704, 4.683465, 0.0], [0.0, 0.0, 12.786]], "positions": [[0.0, 0.0, 0.0], [6.76, 3.902888, 2.131], [1.352, 2.341733, 0.0], [5.408, 1.561155, 2.131], [2.704, 0.0, 0.0], [4.056, 3.902888, 2.131], [4.056, 2.341733, 0.0], [2.704, 1.561155, 2.131], [0.0, 0.0, 4.262], [6.76, 3.902888, 6.393], [1.352, 2.341733, 4.262], [5.408, 1.561155, 6.393], [2.704, 0.0, 4.262], [4.056, 3.902888, 6.393], [4.056, 2.341733, 4.262], [2.704, 1.561155, 6.393], [0.0, 0.0, 8.524], [6.76, 3.902888, 10.655], [1.352, 2.341733, 8.524], [5.408, 1.561155, 10.655], [2.704, 0.0, 8.524], [4.056, 3.902888, 10.655], [4.056, 2.341733, 8.524], [2.704, 1.561155, 10.655]]}, "relaxed_by_dft_angstrom": {"symbols": ["Rh", "Ru", "Ru", "Ru", "Ru", "Ru", "Ru", "Ru", "Ru", "Ru", "Ru", "Ru", "Ru", "Ru", "Ru", "Ru", "Ru", "Ru", "Ru", "Ru", "Ru", "Ru", "Ru", "Ru"], "cell": [[5.408, 0.0, 0.0], [2.704, 4.683465, 0.0], [0.0, 0.0, 12.786]], "positions": [[0.0, 0.0, -0.0], [6.760043, 3.902913, 2.145605], [1.3465, 2.344908, -0.0], [5.408, 1.561105, 2.145605], [2.704, -0.006351, -0.0], [4.055957, 3.902913, 2.145605], [4.0615, 2.344908, -0.0], [2.704, 1.561155, 2.128438], [0.0, 0.0, 4.266539], [6.758602, 3.90208, 6.393], [1.350411, 2.34265, 4.259415], [5.408, 1.56277, 6.393], [2.704, -0.001834, 4.259415], [4.057398, 3.90208, 6.393], [4.057589, 2.34265, 4.259415], [2.704, 1.561155, 6.393], [0.0, 0.0, 8.519461], [6.760043, 3.902913, 10.640395], [1.350411, 2.34265, 8.526585], [5.408, 1.561105, 10.640395], [2.704, -0.001834, 8.526585], [4.055957, 3.902913, 10.640395], [4.057589, 2.34265, 8.526585], [2.704, 1.561155, 10.657562]]}}, {"cell": "close-packed stack, one Rh in layer 1 from a fault", "k_mesh": [17, 17, 6], "energy_eV": -141900.46248316485, "stress_GPa": [[0.7255, 0.007, 0.0125], [0.007, 0.7336, -0.0072], [0.0125, -0.0072, -4.7894]], "total_site_moment_bohr_magnetons": 0.0, "start_made_by": "the ideal lattice", "start_angstrom": {"symbols": ["Rh", "Ru", "Ru", "Ru", "Ru", "Ru", "Ru", "Ru", "Ru", "Ru", "Ru", "Ru", "Ru", "Ru", "Ru", "Ru", "Ru", "Ru", "Ru", "Ru", "Ru", "Ru", "Ru", "Ru"], "cell": [[5.408, 0.0, 0.0], [2.704, 4.683465, 0.0], [-1.352, 0.780578, 12.786]], "positions": [[0.0, 0.0, 0.0], [6.76, 3.902888, 2.131], [1.352, 2.341733, 0.0], [5.408, 1.561155, 2.131], [2.704, 0.0, 0.0], [4.056, 3.902888, 2.131], [4.056, 2.341733, 0.0], [2.704, 1.561155, 2.131], [2.704, 4.683465, 4.262], [1.352, 3.902888, 6.393], [1.352, 2.341733, 4.262], [0.0, 1.561155, 6.393], [5.408, 4.683465, 4.262], [4.056, 3.902888, 6.393], [4.056, 2.341733, 4.262], [2.704, 1.561155, 6.393], [2.704, 4.683465, 8.524], [1.352, 3.902888, 10.655], [1.352, 2.341733, 8.524], [0.0, 1.561155, 10.655], [5.408, 4.683465, 8.524], [4.056, 3.902888, 10.655], [4.056, 2.341733, 8.524], [2.704, 1.561155, 10.655]]}, "relaxed_by_dft_angstrom": {"symbols": ["Rh", "Ru", "Ru", "Ru", "Ru", "Ru", "Ru", "Ru", "Ru", "Ru", "Ru", "Ru", "Ru", "Ru", "Ru", "Ru", "Ru", "Ru", "Ru", "Ru", "Ru", "Ru", "Ru", "Ru"], "cell": [[5.408, 0.0, 0.0], [2.704, 4.683465, 0.0], [-1.352, 0.780578, 12.786]], "positions": [[0.000163, -9.4e-05, 0.029684], [6.759897, 3.903232, 2.168033], [1.345826, 2.345297, 0.041374], [5.40765, 1.561072, 2.168033], [2.70322, -0.007487, 0.04082], [4.055746, 3.903034, 2.169234], [4.062094, 2.346151, 0.04082], [2.704146, 1.561071, 2.156923], [2.704262, 4.683314, 4.261466], [1.351389, 3.902582, 6.39327], [1.349419, 2.343223, 4.26359], [-4.1e-05, 1.561838, 6.39327], [5.407722, 4.680262, 4.261164], [4.056543, 3.902574, 6.397303], [4.058635, 2.343575, 4.261164], [2.704118, 1.561087, 6.385442], [2.703863, 4.683545, 8.494664], [1.350708, 3.889393, 10.606198], [1.351954, 2.34176, 8.501455], [0.011041, 1.569022, 10.606198], [5.408376, 4.683433, 8.497733], [4.057799, 3.901849, 10.621293], [4.056216, 2.341424, 8.497733], [2.693253, 1.56736, 10.603139]]}}, {"cell": "close-packed stack, one Rh in layer 2 from a fault", "k_mesh": [17, 17, 6], "energy_eV": -141900.31821435195, "stress_GPa": [[0.81, 0.0109, 0.0055], [0.0109, 0.8226, -0.0032], [0.0055, -0.0032, -4.9135]], "total_site_moment_bohr_magnetons": 0.0, "start_made_by": "the ideal lattice", "start_angstrom": {"symbols": ["Ru", "Rh", "Ru", "Ru", "Ru", "Ru", "Ru", "Ru", "Ru", "Ru", "Ru", "Ru", "Ru", "Ru", "Ru", "Ru", "Ru", "Ru", "Ru", "Ru", "Ru", "Ru", "Ru", "Ru"], "cell": [[5.408, 0.0, 0.0], [2.704, 4.683465, 0.0], [-1.352, 0.780578, 12.786]], "positions": [[0.0, 0.0, 0.0], [6.76, 3.902888, 2.131], [1.352, 2.341733, 0.0], [5.408, 1.561155, 2.131], [2.704, 0.0, 0.0], [4.056, 3.902888, 2.131], [4.056, 2.341733, 0.0], [2.704, 1.561155, 2.131], [2.704, 4.683465, 4.262], [1.352, 3.902888, 6.393], [1.352, 2.341733, 4.262], [0.0, 1.561155, 6.393], [5.408, 4.683465, 4.262], [4.056, 3.902888, 6.393], [4.056, 2.341733, 4.262], [2.704, 1.561155, 6.393], [2.704, 4.683465, 8.524], [1.352, 3.902888, 10.655], [1.352, 2.341733, 8.524], [0.0, 1.561155, 10.655], [5.408, 4.683465, 8.524], [4.056, 3.902888, 10.655], [4.056, 2.341733, 8.524], [2.704, 1.561155, 10.655]]}, "relaxed_by_dft_angstrom": {"symbols": ["Ru", "Rh", "Ru", "Ru", "Ru", "Ru", "Ru", "Ru", "Ru", "Ru", "Ru", "Ru", "Ru", "Ru", "Ru", "Ru", "Ru", "Ru", "Ru", "Ru", "Ru", "Ru", "Ru", "Ru"], "cell": [[5.408, 0.0, 0.0], [2.704, 4.683465, 0.0], [-1.352, 0.780578, 12.786]], "positions": [[0.020037, 0.011587, 0.021442], [6.759529, 3.90316, 2.153968], [1.351984, 2.318587, 0.021442], [5.413567, 1.557941, 2.161643], [2.683383, 0.011904, 0.021687], [4.056383, 3.909508, 2.160384], [4.056252, 2.341587, 0.050657], [2.698458, 1.557513, 2.160384], [2.704287, 4.683454, 4.275337], [1.351591, 3.903124, 6.39345], [1.352153, 2.34149, 4.275337], [0.00174, 1.560151, 6.393698], [5.408104, 4.683405, 4.278841], [4.056162, 3.905143, 6.389988], [4.056152, 2.341645, 4.261867], [2.702128, 1.559888, 6.389988], [2.704676, 4.682282, 8.493127], [1.346269, 3.906197, 10.614442], [1.353363, 2.341739, 8.493127], [0.001102, 1.560519, 10.633093], [5.40741, 4.683806, 8.497842], [4.061394, 3.907186, 10.61503], [4.054902, 2.342367, 8.488195], [2.702975, 1.554335, 10.61503]]}}, {"cell": "close-packed stack, one Rh in layer 3 from a fault", "k_mesh": [17, 17, 6], "energy_eV": -141900.30007637973, "stress_GPa": [[0.7212, 0.001, 0.0011], [0.001, 0.7224, -0.0006], [0.0011, -0.0006, -4.9862]], "total_site_moment_bohr_magnetons": 0.0, "start_made_by": "the ideal lattice", "start_angstrom": {"symbols": ["Ru", "Ru", "Ru", "Ru", "Ru", "Ru", "Ru", "Ru", "Rh", "Ru", "Ru", "Ru", "Ru", "Ru", "Ru", "Ru", "Ru", "Ru", "Ru", "Ru", "Ru", "Ru", "Ru", "Ru"], "cell": [[5.408, 0.0, 0.0], [2.704, 4.683465, 0.0], [-1.352, 0.780578, 12.786]], "positions": [[0.0, 0.0, 0.0], [6.76, 3.902888, 2.131], [1.352, 2.341733, 0.0], [5.408, 1.561155, 2.131], [2.704, 0.0, 0.0], [4.056, 3.902888, 2.131], [4.056, 2.341733, 0.0], [2.704, 1.561155, 2.131], [2.704, 4.683465, 4.262], [1.352, 3.902888, 6.393], [1.352, 2.341733, 4.262], [0.0, 1.561155, 6.393], [5.408, 4.683465, 4.262], [4.056, 3.902888, 6.393], [4.056, 2.341733, 4.262], [2.704, 1.561155, 6.393], [2.704, 4.683465, 8.524], [1.352, 3.902888, 10.655], [1.352, 2.341733, 8.524], [0.0, 1.561155, 10.655], [5.408, 4.683465, 8.524], [4.056, 3.902888, 10.655], [4.056, 2.341733, 8.524], [2.704, 1.561155, 10.655]]}, "relaxed_by_dft_angstrom": {"symbols": ["Ru", "Ru", "Ru", "Ru", "Ru", "Ru", "Ru", "Ru", "Rh", "Ru", "Ru", "Ru", "Ru", "Ru", "Ru", "Ru", "Ru", "Ru", "Ru", "Ru", "Ru", "Ru", "Ru", "Ru"], "cell": [[5.408, 0.0, 0.0], [2.704, 4.683465, 0.0], [-1.352, 0.780578, 12.786]], "positions": [[0.000841, -0.000486, 0.033618], [6.763051, 3.905039, 2.146765], [1.346043, 2.345172, 0.046406], [5.407662, 1.557437, 2.146765], [2.703068, -0.007571, 0.045188], [4.052864, 3.904698, 2.146598], [4.06209, 2.346325, 0.045188], [2.704247, 1.561012, 2.163155], [2.704304, 4.68329, 4.267769], [1.351937, 3.903285, 6.406822], [1.346216, 2.345072, 4.25973], [-0.000376, 1.561011, 6.406822], [5.407876, 4.676694, 4.259619], [4.056172, 3.902789, 6.407906], [4.061802, 2.345226, 4.259619], [2.7044, 1.560925, 6.391066], [2.703977, 4.683479, 8.500149], [1.350649, 3.896552, 10.611567], [1.351392, 2.342084, 8.492217], [0.004812, 1.565493, 10.611567], [5.407911, 4.682747, 8.494008], [4.057106, 3.902249, 10.615724], [4.056578, 2.342169, 8.494008], [2.699378, 1.563824, 10.607725]]}}], "run_times": ["r²SCAN lattice constants in the DFT code (2 atoms): 54 s on 16 vCPUs (Intel Xeon).", "r²SCAN equation of state in the DFT code (2 atoms): 19 s on 16 vCPUs (AMD EPYC).", "vibrations with the learned potential PET-OMat (96 atoms): 56 s on 16 vCPUs (AMD EPYC).", "search for sites, and vibrations, with the learned potential PET-OMat (96 atoms): 75 s on 16 vCPUs (Intel Xeon).", "r²SCAN relaxation, 4 runs (24 to 96 atoms): 39 to 151 s each on 16 vCPUs (AMD EPYC, Intel Xeon).", "r²SCAN relaxation, 4 runs (24 atoms): 171 to 783 s each on 60 vCPUs (AMD EPYC).", "search for states of lower symmetry with the learned potential PET-OMat (24 atoms): 25 s on 16 vCPUs (AMD EPYC)."]}